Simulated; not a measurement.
{"molecule": "Zn(acac)", "what": "The cross section and rate for the ionisation of (acetylacetonato)zinc by electrons, with its polarisability, in the gas", "formula": "C5H7O2Zn", "ligands": {"acac": "acetylacetonato"}, "about": "Each species is calculated as one molecule in vacuum, in its lowest form found. Molecules are chosen to fill series, and some have never been made.", "series": ["The ions of M(acac), in the gas", "The ions of ZnX, in the gas"], "method": {"structure": "The lowest form found of the neutral, a doublet, from starts that the learned potential OrbMol-v2 proposed. It was relaxed in ωB97X-D3(BJ), in PySCF.", "cross_section": "The binary-encounter-Bethe (BEB) model of Kim and Rudd (Phys. Rev. A 50, 3954), a formula with no fitted constant, on the binding and kinetic energies of Hartree–Fock orbitals from PySCF 2.15.1. Those are in def2-TZVP. The level with the largest share (98%) of the orbital that ωB97X-D3(BJ)'s ion lacks is moved to ωB97M-V's vertical ionisation energy, as is any that lies above that, and the others keep Hartree–Fock's energies, which are often too deep. The rates depend strongly on those levels, so they're rougher than the peak. It's the total over all the ions that a collision gives, but leaves out excitation followed by autoionisation. Orbitals of like energies are listed together. Atoms beyond Ne have that basis uncontracted, and SBKJC core potentials, after Huo and Kim (Chem. Phys. Lett. 319, 576). Ionisation from those cores is left out.", "on_G₀W₀'s_levels": "The same sum, on ωB97X-D3(BJ)'s orbitals in that basis, with their binding energies from PySCF's G₀W₀ (density-fitted, by analytic continuation), and with no level moved. Each estimates a band of the photoelectron spectrum, without spin–orbit coupling, though beyond about 20 eV a real band often breaks up into satellites. Levels that DFT puts deeper than 40 eV only keep DFT's energies, and are marked so. A level's make-up is Löwdin's, in the free atoms' orbitals. Each spin has levels of its own, which only roughly stand for the ion's multiplets.", "dipole_and_polarisability": "ωB97M-V without its VV10 term, in PySCF, with all electrons in x2c-TZVPPall and diffuse functions. The polarisability is the electronic part alone, from the dipole in small static fields."}, "checks_against_measurements": ["On 13 measured peak cross sections of main-group molecules (etchants, CO2 and halides of Si, Ga, Ge and Sn), BEB on Hartree–Fock's levels is off by a mean of 1.54 Å² (20.6%), and it misses the limits that were set beforehand (20% in values, 50% in their differences, and 85% of those with the right sign). Its mean signed error is -9.8%, and its largest is 3.71 Å². Its differences between related molecules are 38% off, and 10 of the 11 that are clearly not zero have the right sign. On those 13, BEB on G₀W₀'s levels is off by 22.7%, and misses the limits too. On 7 more (alcohols, oxides of nitrogen and C2H2), which are too few to judge, the two are off by 12.5% and 20.6%, or 16.1% and 19.5% with a rough value for SiMe4.", "The rates, and the cross sections away from the peak, aren't checked.", "On 240 measured photoelectron bands up to 20 eV, of 50 small closed-shell molecules with no metal (matched in order), G₀W₀ is off by a mean of 0.24 eV (1.6%) and at most 1.0 eV, which passes the limit of 3% that was set beforehand. On 58 measured first bands of closed shells, many with heavy atoms, G₀W₀ is off by a mean of 0.15 eV (1.3%) and at most 0.5 eV, which passes the limit of 3% that was set beforehand. Radicals' aren't checked.", "On 16 measured polarisabilities (of hydrides, halides, three metallocenes and OsO4), ωB97M-V is off by a mean of 0.31 Å³ (3.6%), which passes the limit of 6% that was set beforehand, as do its trends. It had no case like this one, so this counts as unchecked."], "vertical_ionisation_energy_eV": {"ωB97M-V": 7.38, "PBE0-D3(BJ)": 7.42, "r²SCAN-D4": 7.56, "B2GP-PLYP-D3(BJ)": 7.41}, "Hartree–Fock_orbitals_[binding_eV,kinetic_eV,electrons]": [[7.4, 18.1, 1, "moved to the ionisation energy"], [9.3, 37.5, 2], [11.5, 66.8, 2], [13.1, 56.6, 2], [13.8, 50.9, 2], [14.3, 40.9, 2], [14.8, 36.3, 2], [15.4, 29.6, 2], [15.4, 44.5, 2], [16.2, 31.0, 2], [16.5, 46.7, 2], [16.7, 32.9, 2], [18.0, 86.1, 2], [18.1, 43.5, 2], [19.8, 109.0, 2], [21.2, 296.9, 6], [21.3, 193.0, 2], [21.6, 242.3, 2], [22.3, 112.5, 2], [26.1, 37.7, 2], [27.7, 40.9, 2], [29.0, 44.7, 2], [37.5, 70.1, 4], [105.7, 151.0, 6], [157.9, 79.1, 2], [306.8, 435.9, 10], [559.2, 794.4, 4]], "BEB_cross_section_Å²": {"8 eV": 0.119, "10 eV": 0.602, "12 eV": 1.25, "15 eV": 2.36, "20 eV": 5.26, "30 eV": 10.1, "50 eV": 14.5, "70 eV": 15.8, "100 eV": 15.9, "200 eV": 13.4, "500 eV": 8.36, "1000 eV": 5.25}, "its_peak": {"eV": 84, "Å²": 16.0}, "BEB_rate_coefficient_for_Maxwellian_electrons_m³_per_s": {"kT = 2 eV": {"value": 7.1e-16, "with_the_methods'_highest_and_lowest_ionisation_energies": [6.5e-16, 7.1e-16]}, "kT = 3 eV": {"value": 4.1e-15, "with_the_methods'_highest_and_lowest_ionisation_energies": [3.9e-15, 4.1e-15]}, "kT = 5 eV": {"value": 2.2e-14, "with_the_methods'_highest_and_lowest_ionisation_energies": [2.1e-14, 2.2e-14]}, "kT = 10 eV": {"value": 1.1e-13, "with_the_methods'_highest_and_lowest_ionisation_energies": [1e-13, 1.1e-13]}}, "on_G₀W₀'s_levels": {"G₀W₀_levels_[binding_eV,kinetic_eV,electrons,make-up]": [[7.4, 24.4, 1, "71% Zn 4s"], [8.9, 42.7, 2, "60% C 2p, 34% O 2p"], [9.9, 76.1, 2, "68% O 2p, 24% C 2p"], [11.4, 62.0, 2, "66% O 2p"], [12.4, 56.1, 2, "57% O 2p, 28% C 2p"], [13.1, 44.3, 2, "43% C 2p, 33% O 2p"], [13.7, 46.9, 2, "58% C 2p, 29% H 1s"], [14.1, 55.7, 2, "44% C 2p, 24% O 2p"], [14.5, 30.7, 2, "56% C 2p, 36% H 1s"], [14.7, 51.0, 2, "46% C 2p, 40% O 2p"], [15.1, 38.6, 2, "57% C 2p, 24% H 1s"], [15.4, 64.5, 2, "56% C 2p"], [15.5, 188.1, 2, "52% Zn 3d, 22% C 2p"], [16.1, 212.3, 2, "65% Zn 3d, 22% C 2p"], [16.5, 270.1, 5, "87% Zn 3d"], [16.7, 116.6, 1, "36% C 2p, 31% Zn 3d"], [16.7, 128.1, 1, "36% Zn 3d, 32% C 2p"], [16.7, 288.6, 1, "95% Zn 3d"], [17.4, 134.8, 2, "38% Zn 3d, 29% O 2p"], [18.1, 74.5, 2, "42% O 2p"], [19.5, 51.5, 2, "37% C 2p, 27% C 2s"], [22.7, 38.7, 2, "44% C 2s, 30% C 2p"], [24.0, 41.5, 2, "47% C 2s, 22% C 2p"], [24.8, 45.5, 2, "54% C 2s, 22% C 2p"], [31.5, 70.5, 4, "58% O 2s"], [89.9, 150.3, 6, "100% Zn 3p", "DFT's"], [137.2, 78.7, 2, "100% Zn 3s", "DFT's"], [280.6, 435.5, 10, "99% C 1s", "DFT's"], [522.9, 793.8, 4, "100% O 1s", "DFT's"]], "BEB_cross_section_Å²": {"8 eV": 0.0919, "10 eV": 0.586, "12 eV": 1.35, "15 eV": 2.86, "20 eV": 6.36, "30 eV": 11.7, "50 eV": 16.6, "70 eV": 18.0, "100 eV": 18.0, "200 eV": 15.3, "500 eV": 9.62, "1000 eV": 6.05}, "its_peak": {"eV": 84, "Å²": 18.2}, "BEB_rate_coefficient_for_Maxwellian_electrons_m³_per_s": {"kT = 2 eV": 7.6e-16, "kT = 3 eV": 4.6e-15, "kT = 5 eV": 2.5e-14, "kT = 10 eV": 1.2e-13}, "agreement": "Its first level, at 7.42 eV, is 1% above ωB97M-V's vertical ionisation energy. Its peak is 13% above that on Hartree–Fock's levels, and its rate at kT = 3 eV is 14% above theirs."}, "in_ωB97M-V": {"dipole_moment_D": 2.64, "mean_polarisability_Å³": 15.7}, "atoms_in_ωB97X-D3(BJ)_Å": "Zn 0.000 0.000 0.000; C 4.186 -0.780 -0.264; C 2.824 -0.226 -0.608; O 1.886 -0.569 0.186; C 2.684 0.602 -1.739; C 1.485 1.191 -2.184; C 1.504 2.057 -3.421; O 0.342 1.066 -1.632; H 4.459 -0.449 0.750; H 4.128 -1.879 -0.242; H 4.963 -0.466 -0.974; H 3.583 0.804 -2.321; H 1.141 3.062 -3.158; H 0.800 1.640 -4.158; H 2.503 2.133 -3.870", "run_times": ["ωB97X-D3(BJ) relaxations of a neutral species, with its vibrations, and its single points in four functionals and with spin–orbit coupling, and its ions at that structure, its Hartree–Fock orbitals and its dipole in small fields, in PySCF (15 atoms): 884 s on 8 vCPUs (AMD EPYC).", "ωB97X-D3(BJ) single points of a neutral and its cation, with the neutral's Hartree–Fock orbitals and G0W0 levels, in PySCF (15 atoms): 253 s on 8 vCPUs (AMD EPYC)."]}